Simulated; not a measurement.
{"formula": "DyAs", "space_group": "Fm-3m", "property": "optical response and colour of a metal", "method": {"name": "r²SCAN", "program": "our DFT code", "known_error": "In our tests on 21 metals, its reflectance near 633 nm missed the measured one by 4 percentage points in the median, but by 19 to 28 in copper, TiN and AuAl₂, and in an earlier test by 38 in VN."}, "notes": ["The spectrum is that of independent particles, without local fields or spin–orbit coupling. The free electrons' damping isn't calculated, but taken as 0.1 eV. The transitions between bands are smeared by 0.1 eV, and their lifetimes, which would smooth peaks and dips, are left out.", "A reflectance is a flat surface's at normal incidence, and the colour is that of its mirror reflection in daylight. They and ε are means over polarisations. The film is free-standing and has that mean ε, and the sunlight is AM1.5G. The sphere is far smaller than the wavelength, and a value for a range is a mean over photon energy.", "The 4f electrons of Dy are held in the core, so every transition from or to them is missing.", "The lowest plasmon is taken as the first energy at which ε₁ rises through zero with an ε₂ under 2, or under 5 if that zero is sharp. The strongest peak of energy loss can lie far higher. Over 8 eV ε₁ often grazes zero, so the plasmon can be many eV wide, and another zero could have counted. Its energy hasn't been tested against measurement.", "The remaining notes are on the crystal's structure and ground state.", "Dy is calculated as trivalent, with its 4f electrons held in the core, so their moment and levels are left out. Its PAW file is pslibrary's, regenerated with an added f projector that was set by agreement with VASP."], "structure": {"cell": {"a": 5.803}, "sites": [["Dy", "4a", 0, 0, 0], ["As", "4b", 0.5, 0.5, 0.5]], "relaxed_in": "r²SCAN", "starting_structure": "a measured one from the Crystallography Open Database"}, "values": {"unscreened_plasma_energy_of_free_electrons_eV": 2.03, "lowest_plasmon_eV": 11.29, "interband_onset_eV": null, "reflectance_percent": {"450 nm": 35, "550 nm": 35, "633 nm": 37, "650 nm": 37}, "permittivity_at_633_nm": {"ε1": 7.8, "ε2": 10}, "interband_ε2": {"0.5 eV": 1.5, "0.75 eV": 1.2, "1 eV": 8.3, "1.25 eV": 11, "1.5 eV": 13, "2 eV": 10, "3 eV": 9.3, "5 eV": 9.5}, "colour_CIELAB": {"L*": 66, "a*": 2, "b*": 1, "C*": 2}, "sunlight_absorbed_by_an_opaque_piece_percent": 63, "daylight_through_a_10_nm_film_percent": 41, "absorption_of_a_small_sphere_in_water_um2_per_um3": {"400 to 700 nm": 12, "700 to 1350 nm": 4.4}, "mean_interband_ε2_from_800_to_2500_nm": 7.1}, "ground_state": {"method": "r²SCAN", "program": "our DFT code", "energy_above_hull_meV_per_atom": 0, "magnetic_order_without_4f_moments": "none"}, "notes_on_the_results": {"notes": ["The mean ε₁ first rises through zero at 0.52 eV, but with an ε₂ of 4.2 that is too damped to count as a plasmon. With such a loss a zero counts only if its width is under a fifth of its energy, and this one's width is 0.12 eV, which depends on the assumed damping. The lowest zero that is sharp, or has little loss, is the plasmon at 11.29 eV.", "Up to 8 eV, the mean ε₂ of the transitions between bands has local peaks of 13 at 1.5 eV and 10 at 4.5 eV. It is already over 1 at 0.3 eV, the lowest energy that is looked at, so no onset is given. A clear window, in which it stays under 1 just above the plasmon, is looked for only where the plasmon lies under 5 eV.", "The absorption of a small sphere of it in water has no strong, clear peak between 0.5 and 5 eV, but rises to 41 μm² per μm³ by 5 eV. The sphere's plasmon needs ε₁ near −3.5 and a small ε₂."]}, "run_times": {"this_property": ["Our DFT code, r²SCAN single point with independent-particle optics (2 atoms, 11×11×11 k-mesh, 20 empty bands): 14 s on 4 vCPUs (AMD EPYC)."]}}